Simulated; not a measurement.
{"formula": "Hf2Rh3Al", "space_group": "P-3m1", "property": "relaxed structure and formation energy", "method": {"name": "r²SCAN", "program": "dft", "known_error": "On alloys and other crystals with few anions or none in our tests, it missed measured formation enthalpies by 0.05 eV per atom and volumes by 1.5% on average. Its competing phases and elements may have used any of our builds. Put on one zero, their energies agreed within 0.13 meV per atom in nine of ten, but about one magnetic run in fifty ended in another state."}, "notes": ["The values with spin–orbit coupling rest on a further run, with no atom moved. All the others leave it out.", "The hull is built from a list of measured and predicted phases of these elements, in the same method. Most of those were relaxed by a learned potential and then loosely by DFT, which in a few left the potential's cell as it was.", "In our tests the cohesive energies of 22 transition metals missed by 0.4 eV per atom on average, and a compound carries its elements' errors in proportion.", "The states at the Fermi level are averaged over about 0.1 eV.", "A label such as Hf1 counts that element's sites, in the structure's order.", "The formation energy is relative to hcp Hf, fcc Rh and fcc Al.", "Our list of phases has no other structure of this formula, so none was compared."], "structure": {"cell": {"a": 4.454, "c": 11.192}, "sites": [["Hf", "1a", 0, 0, 0], ["Hf", "1b", 0, 0, 0.5], ["Hf", "2d", "1/3", "2/3", 0.1767], ["Rh", "2c", 0, 0, 0.2593], ["Rh", "2d", "1/3", "2/3", 0.4207], ["Rh", "2d", "1/3", "2/3", 0.8919], ["Al", "2d", "1/3", "2/3", 0.6601]], "relaxed_in": "r²SCAN", "before_relaxation": {"source": "a calculated one from the Alexandria database", "space_group": "P-3m1", "cell": {"a": 4.482, "c": 11.237}, "sites": [["Hf", "1a", 0, 0, 0], ["Hf", "1b", 0, 0, 0.5], ["Hf", "2d", "1/3", "2/3", 0.1759], ["Rh", "2c", 0, 0, 0.2589], ["Rh", "2d", "1/3", "2/3", 0.4202], ["Rh", "2d", "1/3", "2/3", 0.8936], ["Al", "2d", "1/3", "2/3", 0.6604]]}}, "values": {"formation_energy_eV_per_atom": -0.992, "energy_above_hull_meV_per_atom": 52, "cohesive_energy_eV_per_atom": 6.43, "band_gap_eV": 0.0, "states_at_fermi_level_per_eV_per_atom": 0.53, "unenhanced_sommerfeld_coefficient_mJ_per_K2_per_mol_of_atoms": 1.25, "density_g_per_cm3": 11.96, "volume_Å3_per_atom": 16.02, "magnetic_order": "none", "formation_energy_with_spin_orbit_eV_per_atom": -0.997, "band_gap_with_spin_orbit_eV": 0.0, "states_at_fermi_level_with_spin_orbit_per_eV_per_atom": 0.53, "dimensions_of_bonding": 3, "is_polar": false, "nearest_neighbours_Å": {"Rh–Al": 2.59, "Hf–Rh": 2.68}, "neighbours": {"Hf1": "8 Rh (6 at 2.84 and 2 at 2.90 Å) and 6 Hf at 3.24 Å", "Hf2": "8 Rh (2 at 2.69 and 6 at 2.72 Å) and 6 Al at 3.13 Å", "Hf3": "8 Rh (3 at 2.68, 4 at 2.73 and 1 at 3.19 Å), 3 Al at 3.15 Å and 3 Hf at 3.24 Å", "Rh1": "5 Hf (1 at 2.69, 3 at 2.73 and 1 at 2.90 Å), 3 Al at 2.73 Å and 6 Rh (3 at 3.08 and 3 at 3.14 Å)", "Rh2": "4 Al (1 at 2.68 and 3 at 2.73 Å), 4 Hf (3 at 2.72 and 1 at 2.73 Å) and 6 Rh (3 at 3.12 and 3 at 3.14 Å)", "Rh3": "1 Al at 2.59 Å, 7 Hf (3 at 2.68, 3 at 2.84 and 1 at 3.19 Å) and 3 Rh at 3.08 Å", "Al": "8 Rh (1 at 2.59, 1 at 2.68 and 6 at 2.73 Å) and 6 Hf (3 at 3.13 and 3 at 3.15 Å)"}, "lowest_mixture_of_other_formulas": [{"formula": "Rh2HfAl", "space_group": "I4/mmm", "share_of_atoms": 0.667, "formation_energy_eV_per_atom": -1.094, "structure_is_from": "OQMD"}, {"formula": "HfRh", "space_group": "Cmcm", "share_of_atoms": 0.333, "formation_energy_eV_per_atom": -0.946, "structure_is_by_analogy": true}], "energy_above_that_mixture_meV_per_atom": 52}, "notes_on_the_results": {"notes": ["DFT reaches this structure both by itself and after a learned potential has taken the relaxation's first steps. No distortion of lower symmetry was looked for, except any that an order of spins or orbitals brings, so the crystal may be unstable against one.", "No lower state came from starting with parallel or opposed spins."]}, "run_times": {"relaxation_and_ground_state": ["The learned potential PET-MAD, first guess at the structure, which DFT may not use (12 atoms): 15 s on 4 vCPUs (AMD EPYC).", "r²SCAN single point, 13 runs (12 atoms): from 23 s (243 k-points, light settings) to 73 s (243 k-points, spin-polarised, light settings) on 4 vCPUs (Intel Xeon), summing to 9.7 min.", "r²SCAN relaxation (12 atoms, 243 k-points, 8 steps): 15 s on 16 vCPUs (Intel Xeon).", "r²SCAN relaxation (12 atoms, 72 k-points, 5 steps): 17 s on 4 vCPUs (Intel Xeon).", "r²SCAN single point with band energies (12 atoms, 243 k-points, bands at 139 k-points): 18 s on 16 vCPUs (Intel Xeon).", "r²SCAN single point with density of states (12 atoms, 144 k-points, 1,152-point k-mesh for the density of states): 19 s on 16 vCPUs (Intel Xeon).", "r²SCAN+SOC single point with density of states (12 atoms, 144 k-points, 1,152-point k-mesh for the density of states): 57 s on 16 vCPUs (Intel Xeon).", "Together these used 70 vCPU-minutes."]}}